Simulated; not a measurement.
{"formula": "Ba5Sb4", "space_group": "Cmce", "property": "shifts of the vibrations at Γ with pressure", "method": {"name": "harmonic modes at Γ, from force constants by displacements in r²SCAN+rVV10, in cells with 2% less and more volume, with the shape and atoms relaxed", "program": "The DFT code, with our own scripts for the modes and their slopes", "known_error": "In our tests on 14 insulators without moments, half of 62 measured slopes, all under 10 cm⁻¹ per GPa, were met within 0.4, and nine in ten within 1.1."}, "notes": ["A Grüneisen parameter is −d ln ν/d ln V, and a slope is that times the frequency over the bulk modulus, both at zero pressure and 0 K.", "Under 50 cm⁻¹ neither a Grüneisen parameter nor a slope counts as a value, since a small error in the forces can change them much.", "In our tests, two codes' Grüneisen parameters differed by up to 0.15 for lines above 170 cm⁻¹, and mostly by up to 0.4 for those from 90 to 150, and none under 90 was compared. For a line near 90 cm⁻¹ that pressure softens fast, they were −5.9 and −4.4.", "Polar modes are taken at their transverse frequencies.", "The values leave out spin–orbit coupling."], "caution": "Some of these results are doubtful; see the notes after them.", "structure": {"cell": {"a": 17.788, "b": 9.055, "c": 9.102}, "sites": [["Ba", "4a", 0, 0, 0], ["Ba", "16g", 0.1462, 0.1697, 0.3342], ["Sb", "8d", 0.1987, 0, 0], ["Sb", "8f", 0, 0.1129, 0.6127]], "relaxed_in": "r²SCAN+rVV10", "starting_structure": "a measured one from the Crystallography Open Database"}, "values": {"highest_mode_slope_cm-1_per_GPa": 4.4, "highest_mode_gruneisen_parameter": 0.9, "least_gruneisen_parameter_of_modes_from_50_cm-1": 0.2, "modes": [{"frequency_cm-1": 34, "symmetry": "B1u", "allowed_in": "infrared", "gruneisen_parameter": null, "slope_cm-1_per_GPa": null, "kinetic_energy_and_motion": "Ba 56%, Sb 44%"}, {"frequency_cm-1": 39, "symmetry": "B1g", "allowed_in": "Raman", "gruneisen_parameter": null, "slope_cm-1_per_GPa": null, "kinetic_energy_and_motion": "Ba 74%, Sb 26%"}, {"frequency_cm-1": 47, "symmetry": "B2u", "allowed_in": "infrared", "gruneisen_parameter": null, "slope_cm-1_per_GPa": null, "kinetic_energy_and_motion": "Ba 64%, Sb 36%"}, {"frequency_cm-1": 51, "symmetry": "B1u", "allowed_in": "infrared", "gruneisen_parameter": 2.0, "slope_cm-1_per_GPa": 3.3, "kinetic_energy_and_motion": "Ba 71%, Sb 29%"}, {"frequency_cm-1": 53, "symmetry": "Au", "allowed_in": "neither Raman nor infrared", "gruneisen_parameter": 0.9, "slope_cm-1_per_GPa": 1.5, "kinetic_energy_and_motion": "Sb 54%, Ba 46%"}, {"frequency_cm-1": 56, "symmetry": "B2g", "allowed_in": "Raman", "gruneisen_parameter": 1.6, "slope_cm-1_per_GPa": 2.9, "kinetic_energy_and_motion": "Ba 85%"}, {"frequency_cm-1": 57, "symmetry": "B3u", "allowed_in": "infrared", "gruneisen_parameter": 0.8, "slope_cm-1_per_GPa": 1.5, "kinetic_energy_and_motion": "Ba 81%, Sb 19%"}, {"frequency_cm-1": 60, "symmetry": "Ag", "allowed_in": "Raman", "gruneisen_parameter": 0.3, "slope_cm-1_per_GPa": 0.5, "kinetic_energy_and_motion": "Ba 81%, Sb 19%"}, {"frequency_cm-1": 60, "symmetry": "B3g", "allowed_in": "Raman", "gruneisen_parameter": 1.0, "slope_cm-1_per_GPa": 2.0, "kinetic_energy_and_motion": "Ba 72%, Sb 28%"}, {"frequency_cm-1": 61, "symmetry": "B2u", "allowed_in": "infrared", "gruneisen_parameter": 0.2, "slope_cm-1_per_GPa": 0.4, "kinetic_energy_and_motion": "Ba 53%, Sb 47%"}, {"frequency_cm-1": 62, "symmetry": "B1g", "allowed_in": "Raman", "gruneisen_parameter": 0.5, "slope_cm-1_per_GPa": 0.9, "kinetic_energy_and_motion": "Ba 65%, Sb 35%"}, {"frequency_cm-1": 62, "symmetry": "B1u", "allowed_in": "infrared", "gruneisen_parameter": 0.7, "slope_cm-1_per_GPa": 1.3, "kinetic_energy_and_motion": "Ba 74%, Sb 26%"}, {"frequency_cm-1": 63, "symmetry": "B2g", "allowed_in": "Raman", "gruneisen_parameter": 0.2, "slope_cm-1_per_GPa": 0.3, "kinetic_energy_and_motion": "Ba 57%, Sb 43%"}, {"frequency_cm-1": 64, "symmetry": "Au", "allowed_in": "neither Raman nor infrared", "gruneisen_parameter": 0.4, "slope_cm-1_per_GPa": 0.9, "kinetic_energy_and_motion": "Ba 59%, Sb 41%"}, {"frequency_cm-1": 66, "symmetry": "B2u", "allowed_in": "infrared", "gruneisen_parameter": 1.6, "slope_cm-1_per_GPa": 3.3, "kinetic_energy_and_motion": "Sb 55%, Ba 45%"}, {"frequency_cm-1": 68, "symmetry": "B1u", "allowed_in": "infrared", "gruneisen_parameter": 1.4, "slope_cm-1_per_GPa": 3.0, "kinetic_energy_and_motion": "Sb 66%, Ba 34%; shifts Sb₂ groups"}, {"frequency_cm-1": 68, "symmetry": "Au", "allowed_in": "neither Raman nor infrared", "gruneisen_parameter": 1.0, "slope_cm-1_per_GPa": 2.1, "kinetic_energy_and_motion": "Ba 83%, Sb 17%"}, {"frequency_cm-1": 69, "symmetry": "B1g", "allowed_in": "Raman", "gruneisen_parameter": 1.6, "slope_cm-1_per_GPa": 3.5, "kinetic_energy_and_motion": "Ba 76%, Sb 24%"}, {"frequency_cm-1": 72, "symmetry": "B2g", "allowed_in": "Raman", "gruneisen_parameter": 1.6, "slope_cm-1_per_GPa": 3.6, "kinetic_energy_and_motion": "Sb 84%, Ba 16%; turns Sb₂ groups"}, {"frequency_cm-1": 73, "symmetry": "B1g", "allowed_in": "Raman", "gruneisen_parameter": 1.5, "slope_cm-1_per_GPa": 3.4, "kinetic_energy_and_motion": "Sb 84%, Ba 16%; turns Sb₂ groups"}, {"frequency_cm-1": 73, "symmetry": "B2u", "allowed_in": "infrared", "gruneisen_parameter": 1.1, "slope_cm-1_per_GPa": 2.6, "kinetic_energy_and_motion": "Ba 78%, Sb 22%"}, {"frequency_cm-1": 75, "symmetry": "B3g", "allowed_in": "Raman", "gruneisen_parameter": 1.8, "slope_cm-1_per_GPa": 4.3, "kinetic_energy_and_motion": "Sb 93%; turns Sb₂ groups"}, {"frequency_cm-1": 76, "symmetry": "B3u", "allowed_in": "infrared", "gruneisen_parameter": 1.8, "slope_cm-1_per_GPa": 4.4, "kinetic_energy_and_motion": "Ba 100%"}, {"frequency_cm-1": 79, "symmetry": "Ag", "allowed_in": "Raman", "gruneisen_parameter": 1.5, "slope_cm-1_per_GPa": 3.8, "kinetic_energy_and_motion": "Ba 79%, Sb 21%"}, {"frequency_cm-1": 84, "symmetry": "Ag", "allowed_in": "Raman", "gruneisen_parameter": 1.7, "slope_cm-1_per_GPa": 4.6, "kinetic_energy_and_motion": "Sb 80%, Ba 20%; turns Sb₂ groups"}, {"frequency_cm-1": 84, "symmetry": "B1u", "allowed_in": "infrared", "gruneisen_parameter": 1.5, "slope_cm-1_per_GPa": 4.0, "kinetic_energy_and_motion": "Ba 76%, Sb 24%"}, {"frequency_cm-1": 84, "symmetry": "B2g", "allowed_in": "Raman", "gruneisen_parameter": 0.7, "slope_cm-1_per_GPa": 1.8, "kinetic_energy_and_motion": "Ba 76%, Sb 24%"}, {"frequency_cm-1": 84, "symmetry": "B2u", "allowed_in": "infrared", "gruneisen_parameter": 1.8, "slope_cm-1_per_GPa": 4.8, "kinetic_energy_and_motion": "Ba 78%, Sb 22%"}, {"frequency_cm-1": 87, "symmetry": "B3g", "allowed_in": "Raman", "gruneisen_parameter": 0.8, "slope_cm-1_per_GPa": 2.4, "kinetic_energy_and_motion": "Ba 95%"}, {"frequency_cm-1": 89, "symmetry": "B3u", "allowed_in": "infrared", "gruneisen_parameter": 1.0, "slope_cm-1_per_GPa": 2.7, "kinetic_energy_and_motion": "Ba 63%, Sb 37%"}, {"frequency_cm-1": 89, "symmetry": "B3u", "allowed_in": "infrared", "gruneisen_parameter": 1.5, "slope_cm-1_per_GPa": 4.3, "kinetic_energy_and_motion": "Ba 76%, Sb 24%"}, {"frequency_cm-1": 94, "symmetry": "Au", "allowed_in": "neither Raman nor infrared", "gruneisen_parameter": 1.6, "slope_cm-1_per_GPa": 4.8, "kinetic_energy_and_motion": "Ba 64%, Sb 36%"}, {"frequency_cm-1": 94, "symmetry": "B1g", "allowed_in": "Raman", "gruneisen_parameter": 1.6, "slope_cm-1_per_GPa": 4.9, "kinetic_energy_and_motion": "Sb 71%, Ba 29%"}, {"frequency_cm-1": 95, "symmetry": "B1u", "allowed_in": "infrared", "gruneisen_parameter": 2.0, "slope_cm-1_per_GPa": 6.1, "kinetic_energy_and_motion": "Sb 55%, Ba 45%"}, {"frequency_cm-1": 101, "symmetry": "Au", "allowed_in": "neither Raman nor infrared", "gruneisen_parameter": 1.2, "slope_cm-1_per_GPa": 3.8, "kinetic_energy_and_motion": "Ba 71%, Sb 29%"}, {"frequency_cm-1": 101, "symmetry": "Ag", "allowed_in": "Raman", "gruneisen_parameter": 1.4, "slope_cm-1_per_GPa": 4.6, "kinetic_energy_and_motion": "Ba 87%"}, {"frequency_cm-1": 101, "symmetry": "B2u", "allowed_in": "infrared", "gruneisen_parameter": 1.6, "slope_cm-1_per_GPa": 5.0, "kinetic_energy_and_motion": "Sb 60%, Ba 40%"}, {"frequency_cm-1": 101, "symmetry": "B1u", "allowed_in": "infrared", "gruneisen_parameter": 1.8, "slope_cm-1_per_GPa": 5.7, "kinetic_energy_and_motion": "Sb 78%, Ba 22%"}, {"frequency_cm-1": 102, "symmetry": "B3g", "allowed_in": "Raman", "gruneisen_parameter": 1.4, "slope_cm-1_per_GPa": 4.4, "kinetic_energy_and_motion": "Ba 60%, Sb 40%"}, {"frequency_cm-1": 103, "symmetry": "Ag", "allowed_in": "Raman", "gruneisen_parameter": 1.1, "slope_cm-1_per_GPa": 3.5, "kinetic_energy_and_motion": "Sb 68%, Ba 32%"}, {"frequency_cm-1": 105, "symmetry": "B3g", "allowed_in": "Raman", "gruneisen_parameter": 1.6, "slope_cm-1_per_GPa": 5.3, "kinetic_energy_and_motion": "Ba 66%, Sb 34%"}, {"frequency_cm-1": 105, "symmetry": "B3u", "allowed_in": "infrared", "gruneisen_parameter": 1.5, "slope_cm-1_per_GPa": 5.0, "kinetic_energy_and_motion": "Sb 78%, Ba 22%"}, {"frequency_cm-1": 107, "symmetry": "B2u", "allowed_in": "infrared", "gruneisen_parameter": 1.3, "slope_cm-1_per_GPa": 4.6, "kinetic_energy_and_motion": "Sb 71%, Ba 29%"}, {"frequency_cm-1": 108, "symmetry": "B2g", "allowed_in": "Raman", "gruneisen_parameter": 1.7, "slope_cm-1_per_GPa": 5.9, "kinetic_energy_and_motion": "Sb 62%, Ba 38%"}, {"frequency_cm-1": 109, "symmetry": "B1u", "allowed_in": "infrared", "gruneisen_parameter": 1.7, "slope_cm-1_per_GPa": 6.1, "kinetic_energy_and_motion": "Ba 64%, Sb 36%"}, {"frequency_cm-1": 114, "symmetry": "B1g", "allowed_in": "Raman", "gruneisen_parameter": 1.9, "slope_cm-1_per_GPa": 6.8, "kinetic_energy_and_motion": "Sb 61%, Ba 39%"}, {"frequency_cm-1": 114, "symmetry": "B2u", "allowed_in": "infrared", "gruneisen_parameter": 1.9, "slope_cm-1_per_GPa": 6.9, "kinetic_energy_and_motion": "Ba 54%, Sb 46%"}, {"frequency_cm-1": 115, "symmetry": "B2g", "allowed_in": "Raman", "gruneisen_parameter": 1.7, "slope_cm-1_per_GPa": 6.4, "kinetic_energy_and_motion": "Sb 73%, Ba 27%"}, {"frequency_cm-1": 116, "symmetry": "Au", "allowed_in": "neither Raman nor infrared", "gruneisen_parameter": 1.4, "slope_cm-1_per_GPa": 5.1, "kinetic_energy_and_motion": "Ba 76%, Sb 24%"}, {"frequency_cm-1": 158, "symmetry": "Ag", "allowed_in": "Raman", "gruneisen_parameter": 0.9, "slope_cm-1_per_GPa": 4.5, "kinetic_energy_and_motion": "Sb 99%; stretches Sb–Sb"}, {"frequency_cm-1": 159, "symmetry": "B3g", "allowed_in": "Raman", "gruneisen_parameter": 0.9, "slope_cm-1_per_GPa": 4.4, "kinetic_energy_and_motion": "Sb 100%; stretches Sb–Sb"}], "bulk_modulus_GPa": 31, "percent_change_of_axes_for_1_percent_of_volume": {"a": 0.37, "b": 0.31, "c": 0.32}}, "ground_state": {"method": "r²SCAN+rVV10", "program": "dft", "energy_above_hull_meV_per_atom": 0, "magnetic_order": "none"}, "notes_on_the_results": {"notes": ["In its harmonic spectrum, by frozen waves, a mode at Γ or on the zone's boundary is too soft, beside the calculation's noise, to be sure of its frequency or that it's real.", "The remaining notes are on the crystal's structure and ground state.", "In r²SCAN+rVV10, a gap as narrow as this crystal's is often half the real one, or less."]}, "run_times": {"this_property": ["r²SCAN+rVV10 relaxation in a fixed cell, 6 runs (18 atoms, 72 k-points): from 17 s (1 step) to 28 s (4 steps) on 16 vCPUs (AMD EPYC), summing to 2.4 min.", "r²SCAN+rVV10 finite-difference Γ-point phonons with their ground state, 4 runs (18 atoms): from 5.4 min (36 k-points) to 16 min (144 k-points) on 16 vCPUs, summing to 37 min.", "Together these used 10 vCPU-hours."]}}